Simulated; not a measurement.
{"formula": "Ba3SbP", "space_group": "Cmmm", "property": "Bader charges", "method": {"name": "r²SCAN+rVV10, with Bader's analysis of the density", "program": "our DFT code", "known_error": "In our tests on over 100 crystals, our DFT code's and VASP's mean charges of an element differed by 0.01 e in the median, and by about 0.3 e at most, in perchlorates, where our DFT code's match a calculation with all the electrons."}, "notes": ["A Bader charge is not an oxidation state: in a salt it's usually smaller, and in an alloy it also counts how the atoms share the space.", "Our own script averages the atoms' charges, and gives any maximum of the density on a bond between two like atoms of a non-metal or metalloid to those atoms.", "The values leave out spin–orbit coupling."], "caution": "The crystal's structure or ground state is in some doubt; see the notes after the results.", "values": {"mean_charges_e": {"Ba": 1.27, "Sb": -1.87, "P": -1.92}, "mean_basin_volumes_Å3": {"Ba": 33.0, "Sb": 61.4, "P": 46.4}}, "structure": {"cell": {"a": 10.999, "b": 16.091, "c": 4.676}, "sites": [["Ba", "4i", 0, 0.3442, 0], ["Ba", "8q", 0.1899, 0.1176, 0.5], ["Sb", "2a", 0, 0, 0], ["Sb", "2c", 0.5, 0, 0.5], ["P", "4e", 0.25, 0.25, 0]], "relaxed_in": "r²SCAN+rVV10", "starting_structure": "a calculated one from the Alexandria database"}, "ground_state": {"method": "r²SCAN+rVV10", "program": "our DFT code", "energy_above_hull_meV_per_atom": 86, "magnetic_order": "none"}, "notes_on_the_results": {"notes": ["The remaining notes are on the crystal's structure and ground state.", "Another structure of this formula, one from Alexandria in space group P2_1/c, lies 56 meV per atom below the crystal.", "In r²SCAN+rVV10, a gap as narrow as this crystal's is often half the real one, or less."]}, "run_times": {"this_property": ["Our DFT code, r²SCAN+rVV10 single point with Bader charges (10 atoms, 210 k-points): 17 s on 16 vCPUs (AMD EPYC)."]}}